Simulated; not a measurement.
{"formula": "AgBiCu2F8", "space_group": "I422", "property": "magnetic ordering temperature, exchange couplings and magnons", "method": {"name": "r²SCAN+U (U = 3 eV on Cu) fit to collinear orders' energies, with a classical Monte Carlo", "program": "The DFT code and UppASD 6.0.2", "known_error": "Our tests had too few crystals with such spins to give its error."}, "notes": ["The couplings are from the energies of collinear orders, with the relaxed crystal held. 14 runs were made, in cells of up to 24 atoms. The k-meshes have 30 to 75 points.", "The Curie–Weiss temperature is much rougher than an ordering temperature, and can have the wrong sign where couplings compete.", "With the same couplings, quantum spins S would have mean-field and Curie–Weiss temperatures (S + 1)/S times as large as these classical ones.", "With a U the couplings and magnons may still be too strong. Classical spins order too low, which can hide that in the temperature.", "The values leave out spin–orbit coupling.", "The remaining notes are on the crystal's structure and ground state.", "In our tests on five chlorides and bromides, the gap in r²SCAN with a U was up to 1.5 eV too narrow. We have tested no fluoride, whose gap may be several eV too narrow.", "With spin–orbit coupling a gap in r²SCAN+U is usually too narrow, so it needn't be nearer the real one than the gap without.", "r²SCAN+U can choose the wrong magnetic order, or give one to a crystal that really has none.", "Where Cu is beyond divalent, the gap and the moments can be false: r²SCAN with a U gave both to LaCuO₃, whose films are paramagnetic metals (Wang et al., arXiv:2504.07369, 2025)."], "structure": {"cell": {"a": 5.541, "c": 10.499}, "sites": [["Ag", "2a", 0, 0, 0], ["Bi", "2b", 0, 0, 0.5], ["Cu", "4d", 0, 0.5, 0.25], ["F", "16k", 0.1632, 0.3134, 0.6253]], "relaxed_in": "r²SCAN+U (U = 3 eV on Cu)", "starting_structure": "a calculated one, made by putting other elements into a structure from the Materials Project or the Crystallography Open Database and relaxing it with the learned potential PET-OMat"}, "values": {"neel_temperature_K": null}, "ground_state": {"method": "r²SCAN+U", "program": "dft", "energy_above_hull_meV_per_atom": 5, "magnetic_order": "antiferromagnetic"}, "notes_on_the_results": {"notes": ["Without a U, this fit gave KCuF₃ five times its measured temperature, so with spins on Cu none of the figures below is given as a value.", "They are fitted to E = −Σ J e·e over pairs of unit vectors, so a positive J favours parallel spins. There are 7 couplings, out to 7.6 Å, which take in those of longer bonds. The fit misses the energies by 0.00 meV per spin, where those energies span 1.7 meV per spin. The spins are Cu 1.0 μB, by the orders' net moments.", "The chief couplings in meV, each with the first atom's number of such neighbours and how their spins lie: Cu–Cu +0.04 (4 at 3.92 Å, parallel), −0.24 (2 at 5.25 Å, opposed), −0.08 (4 at 5.54 Å, parallel), −0.20 (4 at 6.55 Å, opposed), −0.09 (4 at 6.55 Å, opposed), 0.00 (8 at 7.63 Å, opposed).", "All of one atom's couplings add up to: Cu +1.52 meV. In such a sum each counts as positive where it favours this order. In the model, parallel spins lie 1.7 meV per spin above this order, with the structure held.", "In the model this order is stable against every small turn, so no spiral, canting or other order lies lower.", "In a classical Monte Carlo (UppASD) it orders at 4.4 K, against 5.9 K in mean field. The Curie–Weiss temperature is −7.0 K.", "Magnons, by UppASD's linear spin-wave theory without anisotropy: their band is 4.0 meV wide, and long waves travel at 2.7 km/s in the fastest direction and 0.93 in the slowest."]}, "run_times": {"this_property": ["r²SCAN+U single point, 14 runs (spin-polarised): from 19 s (12 atoms, 75 k-points) to 55 s (24 atoms, 32 k-points) on 4 vCPUs (AMD EPYC), summing to 9.8 min.", "UppASD, classical Heisenberg Monte Carlo temperature scan with the model's ground state and spin waves (4 spins and 52 couplings per cell, supercells of some thousands of spins): 24 s on 16 vCPUs (AMD EPYC).", "Together these used 45 vCPU-minutes."]}}